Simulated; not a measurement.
{"series": "Capture at the levels of N_O–Y_Hf in monoclinic HfO₂", "what_changes": "the charge", "about": "These values are gathered from the members' own records, and the series may have further members that aren't given here. A pair of members is compared in the methods that have both. The methods disagree on it if two put it in opposite orders, each by more than any stated margin, and it's otherwise too close to tell if one is within that margin. Signs are counted likewise. A percentage is null where the mean size is within the margin. Agreement between methods doesn't show that they're right.", "quantities": [{"quantity": "the level above the valence band, in eV", "methods_and_checks": ["DFT, in supercells of 120 to 224 sites, with the screened hybrid HSE06, r²SCAN with 1/ε∞ of exact exchange (DD-r²SCAN), the middle-range hybrid HISS and plain r²SCAN. Each has its own band edges and its own curves, along the line between the two charges' minima. A small v is a vacancy. HSE06's levels passed their lab check, missing 55 measured ones, mostly in Si, Ge and GaN, by 0.13 eV on average (10% of the gap), while HISS's and r²SCAN's failed it. HSE06's differences within a host missed by 0.14 eV, nearly their own mean size, its only three in oxides were about 0.4 eV too shallow, and no gate oxide or silicon nitride was checked."], "members": [{"member": "(+2/+1)", "note": "It lies on site 2 of O's 2 kinds (3 Hf at a mean 2.08 Å in the crystal). Its own record has further notes.", "HSE06": 1.67, "DD-r²SCAN": 1.9, "HISS": 2.11, "r²SCAN": 0.8}, {"member": "(-1/-2)", "note": "It lies on site 1 of O's 2 kinds (4 Hf at a mean 2.20 Å in the crystal). -1 is never the stable charge. Its own record has further notes.", "HSE06": 2.06, "DD-r²SCAN": 2.61, "HISS": 2.75, "r²SCAN": 1.36}], "agreement": {"margin": 0.03, "all methods": {"on_each_member's_sign": {"disagree": 0}, "on_each_pair's_order": {"disagree": 0}}, "DD-r²SCAN against HSE06": {"on_each_member's_sign": {"disagree": 0}, "on_each_pair's_order": {"disagree": 0}, "mean_difference": 0.39, "mean_absolute_difference_as_percent_of_the_mean_size": 20.9, "mean_absolute_difference_in_changes_between_members_as_percent_of_their_mean_size": 82.1}, "HISS against HSE06": {"on_each_member's_sign": {"disagree": 0}, "on_each_pair's_order": {"disagree": 0}, "mean_difference": 0.565, "mean_absolute_difference_as_percent_of_the_mean_size": 30.3, "mean_absolute_difference_in_changes_between_members_as_percent_of_their_mean_size": 64.1}, "r²SCAN against HSE06": {"on_each_member's_sign": {"disagree": 0}, "on_each_pair's_order": {"disagree": 0}, "mean_difference": -0.785, "mean_absolute_difference_as_percent_of_the_mean_size": 42.1, "mean_absolute_difference_in_changes_between_members_as_percent_of_their_mean_size": 43.6}}}, {"quantity": "the mean of the two charges' relaxation energies, in eV", "methods_and_checks": ["DFT, in supercells of 120 to 224 sites, with the screened hybrid HSE06, r²SCAN with 1/ε∞ of exact exchange (DD-r²SCAN), the middle-range hybrid HISS and plain r²SCAN. Each has its own band edges and its own curves, along the line between the two charges' minima. A small v is a vacancy. These missed their lab check: 20 in HSE06, mostly in GaN, were too large by 0.17 eV on average (53% of their mean), as an offset and not a factor, though changes within a host were good to 28%."], "members": [{"member": "(+2/+1)", "note": "It lies on site 2 of O's 2 kinds (3 Hf at a mean 2.08 Å in the crystal). Its own record has further notes. r²SCAN's rests on an extended curve.", "HSE06": 2.88, "DD-r²SCAN": 3.06, "HISS": 3.26, "r²SCAN": 2.61}, {"member": "(-1/-2)", "note": "It lies on site 1 of O's 2 kinds (4 Hf at a mean 2.20 Å in the crystal). -1 is never the stable charge. Its own record has further notes.", "HSE06": 1.11, "HISS": 1.22}]}, {"quantity": "the classical barrier to capturing an electron, in eV, where the level is in the gap and the curves give one under 2.5", "methods_and_checks": ["DFT, in supercells of 120 to 224 sites, with the screened hybrid HSE06, r²SCAN with 1/ε∞ of exact exchange (DD-r²SCAN), the middle-range hybrid HISS and plain r²SCAN. Each has its own band edges and its own curves, along the line between the two charges' minima. A small v is a vacancy. These missed their lab check: half of 16 in HSE06 were 0.12 to 2.3 eV where the measured activation energy is under 0.09, so a high one doesn't show that the real capture is slow."], "members": [{"member": "(+2/+1)", "note": "It lies on site 2 of O's 2 kinds (3 Hf at a mean 2.08 Å in the crystal). Its own record has further notes. HSE06's, DD-r²SCAN's, HISS's and r²SCAN's rest on an extended curve.", "HSE06": 0.01, "DD-r²SCAN": 0.0, "HISS": 0.02, "r²SCAN": 0.0}, {"member": "(-1/-2)", "note": "It lies on site 1 of O's 2 kinds (4 Hf at a mean 2.20 Å in the crystal). -1 is never the stable charge. Its own record has further notes."}]}, {"quantity": "the classical barrier to capturing a hole, in eV, where the level is in the gap and the curves give one under 2.5", "methods_and_checks": ["DFT, in supercells of 120 to 224 sites, with the screened hybrid HSE06, r²SCAN with 1/ε∞ of exact exchange (DD-r²SCAN), the middle-range hybrid HISS and plain r²SCAN. Each has its own band edges and its own curves, along the line between the two charges' minima. A small v is a vacancy. These missed their lab check: half of 16 in HSE06 were 0.12 to 2.3 eV where the measured activation energy is under 0.09, so a high one doesn't show that the real capture is slow."], "members": [{"member": "(+2/+1)", "note": "It lies on site 2 of O's 2 kinds (3 Hf at a mean 2.08 Å in the crystal). Its own record has further notes.", "HSE06": 0.01, "DD-r²SCAN": 0.0, "HISS": 0.0}, {"member": "(-1/-2)", "note": "It lies on site 1 of O's 2 kinds (4 Hf at a mean 2.20 Å in the crystal). -1 is never the stable charge. Its own record has further notes. HSE06's, DD-r²SCAN's and r²SCAN's rest on an extended curve.", "r²SCAN": 0.05}]}]}